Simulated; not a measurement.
{"formula": "C3H7ClFN", "space_group": "P2_1/c", "property": "relaxed structure and formation energy", "method": {"name": "r²SCAN+rVV10", "program": "dft", "known_error": "On molecular and organic crystals with hydrogen in our tests, none with a Hubbard U, it put 14 formation energies 0.1 eV per atom below their measured enthalpies, and made volumes 5% too small, on average. Its competing phases and elements may have used any of our builds. Put on one zero, their energies agreed within 0.13 meV per atom in nine of ten, but about one magnetic run in fifty ended in another state."}, "notes": ["The hull is built from a list of measured and predicted phases of these elements, in the same method. Most of those were relaxed by a learned potential and then loosely by DFT, which in a few left the potential's cell as it was.", "The formation energy leaves out zero-point energy, which matters with so much hydrogen, and in our tests those of compounds rich in N–H bonds lay 0.06 to 0.19 eV per atom below their measured enthalpies.", "The cohesive energy is relative to free atoms, and not to free molecules.", "An organic compound can lie far above the hull and still keep, since its bonds change only over high barriers.", "The groups are judged by their atoms' distances, and leave out bonds to metals.", "A label such as C1 counts that element's sites, in the structure's order.", "The formation energy is relative to graphite, H₂ molecules, N₂ molecules, Cl₂ molecules and F₂ molecules.", "Our list of phases has no other structure of this formula, so none was compared.", "In a crystal of molecules, the gap in r²SCAN+rVV10 was typically 35 to 45% narrower than by G₀W₀ in our tests."], "values": {"formation_energy_eV_per_atom": -0.408, "energy_above_hull_meV_per_atom": 226, "cohesive_energy_eV_per_atom": 3.98, "band_gap_eV": 5.99, "gap_is_direct": false, "least_direct_gap_eV": 6.03, "density_g_per_cm3": 1.61, "volume_Å3_per_atom": 8.83, "magnetic_order": "none", "covalent_groups_of_non_metals_per_formula_unit": {"C3H7FN": 1}, "dimensions_of_bonding": 0, "is_polar": false, "nearest_neighbours_Å": {"H–N": 1.04, "C–H": 1.08, "C–F": 1.4, "H–Cl": 2.08}, "neighbours": {"C1": "1 H at 1.09 Å, 1 F at 1.40 Å and 2 C at 1.53 Å", "C2 and C3": "2 H at 1.08 to 1.09 Å (111 to 112° apart), 1 N at 1.51 Å and 1 C at 1.53 Å (N–C–C 90°)", "H1, H2, H3, H4 and H5": "1 C at 1.08 to 1.09 Å", "H6 and H7": "1 N at 1.04 Å, facing 1 Cl at 2.08 to 2.10 Å (N–H···Cl 158 to 159°)", "N": "2 H at 1.04 Å (112° apart) and 2 C at 1.51 Å (C–N–C 90°)", "Cl": "2 H at 2.08 and 2.10 Å (126° apart)", "F": "1 C at 1.40 Å"}, "lowest_mixture_of_other_formulas": [{"formula": "NH4Cl", "space_group": "P-43m", "share_of_atoms": 0.308, "formation_energy_eV_per_atom": -0.706, "structure_is_from": "the Materials Project"}, {"formula": "NH4(HF)3F", "space_group": "R3c", "share_of_atoms": 0.231, "formation_energy_eV_per_atom": -1.365, "structure_is_from": "the Materials Project"}, {"formula": "CH4", "space_group": "I-43m", "share_of_atoms": 0.192, "formation_energy_eV_per_atom": -0.258, "structure_is_from": "the Materials Project"}, {"formula": "C", "share_of_atoms": 0.192}, {"formula": "NH4(HCl)3Cl", "space_group": "R3c", "share_of_atoms": 0.077, "formation_energy_eV_per_atom": -0.674, "structure_is_by_analogy": true}], "energy_above_that_mixture_meV_per_atom": 226}, "measured": ["Measured at 93 K: a = 6.587 Å, b = 8.343 Å, c = 10.484 Å and β = 120.96° (Gooseman et al., Chemical Communications, 2006; COD 7101315). The relaxed volume is 7.0% smaller. In the measured cell, the relaxed fractional coordinates put the farthest atom 0.46 Å from its measured place.", "Measured: volume 9.50 Å³/atom (93 K, diffraction)."], "structure": {"cell": {"a": 6.721, "b": 7.573, "c": 10.569, "beta": 121.37}, "sites": [["C", "4e", 0.0067, 0.1457, 0.1539], ["C", "4e", 0.0965, 0.701, 0.9552], ["C", "4e", 0.2389, 0.5685, 0.4164], ["H", "4e", 0.0646, 0.7064, 0.0459], ["H", "4e", 0.0638, 0.5694, 0.9079], ["H", "4e", 0.1447, 0.0665, 0.1576], ["H", "4e", 0.2726, 0.4551, 0.4885], ["H", "4e", 0.3004, 0.5453, 0.3404], ["H", "4e", 0.4265, 0.6898, 0.9679], ["H", "4e", 0.4402, 0.7151, 0.6206], ["N", "4e", 0.3398, 0.7347, 0.5066], ["Cl", "4e", 0.456, 0.3898, 0.1723], ["F", "4e", 0.09, 0.2019, 0.2993]], "relaxed_in": "r²SCAN+rVV10", "before_relaxation": {"source": "a measured one from the Crystallography Open Database", "space_group": "P2_1/c", "cell": {"a": 6.587, "b": 8.343, "c": 10.484, "beta": 120.96}, "sites": [["C", "4e", 0.0121, 0.1802, 0.1638], ["C", "4e", 0.1008, 0.6812, 0.9458], ["C", "4e", 0.233, 0.6013, 0.4061], ["H", "4e", 0.056, 0.6779, 0.0226], ["H", "4e", 0.0763, 0.5755, 0.8972], ["H", "4e", 0.1297, 0.1173, 0.1511], ["H", "4e", 0.2493, 0.5037, 0.4643], ["H", "4e", 0.2849, 0.5807, 0.3342], ["H", "4e", 0.4379, 0.6928, 0.9675], ["H", "4e", 0.4403, 0.728, 0.6083], ["N", "4e", 0.345, 0.7487, 0.5012], ["Cl", "4e", 0.4773, 0.4116, 0.1907], ["F", "4e", 0.095, 0.2288, 0.3116]]}}, "notes_on_the_results": {"notes": ["DFT reaches this structure both by itself and after a learned potential has taken the relaxation's first steps. No distortion of lower symmetry was looked for, except any that an order of spins or orbitals brings, so the crystal may be unstable against one.", "Its volume ends 7% smaller and its cell's b ends 9% shorter than in the measured structure from which it began. The calculation leaves out thermal and zero-point expansion.", "The strongest bonds, judged by their lengths, form separate C₃H₇NF groups and single Cl atoms, and the shortest contact between those is H–Cl at 2.08 Å. Between atoms other than H it is C–F at 2.99 Å.", "The relaxed crystal is itself among the listed phases, and the Materials Project or the COD lists a sample in its space group.", "No moments survive from a start with parallel spins.", "The band gap is indirect, from the zone-boundary point k = (0.5, 0, 0) to a point near k = (0.37, 0.24, −0.24). The least direct gap lies at a point near k = (0.36, 0.01, −0.14). Here k is in the reciprocal axes of the conventional cell."]}, "run_times": {"relaxation_and_ground_state": ["The learned potential PET-MAD, first guess at the structure, which DFT may not use (52 atoms): 28 s on 4 vCPUs (AMD EPYC).", "r²SCAN+rVV10 single point, 2 runs (52 atoms, 24 k-points, spin-polarised): 21 to 59 s each on 4 vCPUs (Intel Xeon).", "r²SCAN+rVV10 relaxation, 2 runs (52 atoms): 22 s (12 k-points, 12 steps) and 72 s (24 k-points, 13 steps) on 4 vCPUs.", "r²SCAN+rVV10 relaxation, 2 runs (52 atoms, 2 steps): 3 s (24 k-points) and 3 s (90 k-points) on one H100 GPU.", "r²SCAN+rVV10 relaxation (52 atoms, 18 k-points, 2 steps): 5 s on 16 vCPUs (AMD EPYC).", "r²SCAN+rVV10 single point with band energies (52 atoms, 24 k-points, bands at 75 k-points): 3 s on one H100 GPU.", "r²SCAN+rVV10 single point with band energies (52 atoms, 24 k-points, bands at 66 k-points): 27 s on 16 vCPUs (AMD EPYC).", "r²SCAN+rVV10 single point with band energies (52 atoms, 24 k-points, bands at 45 k-points): 79 s on 4 vCPUs (AMD EPYC 7R13).", "Together these used 27 vCPU-minutes and 10 s of an H100."]}}